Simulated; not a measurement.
{"formula": "SrAl2SiO3N2", "space_group": "P2_12_12_1", "property": "electronic permittivity and Born charges", "method": {"name": "HSE06 perturbation theory, with the ions held, on the structure from r²SCAN", "program": "dft", "known_error": "In our tests of HSE06 on 19 crystals without moments, the electronic permittivity was typically 2% from the measured one, and at worst 35% too low."}, "notes": ["Those differ slightly, which adds to the error of any difference between the runs, and can by itself fail a check.", "The indices and the reflectance, at normal incidence, hold well below the gap and above the vibrations, and the polarisability is by Clausius and Mossotti's relation. A single permittivity is a mean over directions, and the single index and the reflectance follow from the mean electronic permittivity. The principal indices are listed lowest first, and the birefringence is their spread.", "Tensors have x along a and y in the plane of a and b, and a Born tensor is that of the atom at its site's listed position, with a row for each direction of the field. An element's sites are numbered in the structure's order.", "The structure's stability wasn't tested in HSE06.", "The remaining notes are on the crystal's structure and ground state.", "The gap in r²SCAN is typically 20 to 30% too narrow, by our tests."], "caution": "Some of these results are doubtful; see the notes after them.", "values": {"electronic_permittivity": 3.2, "refractive_index": 1.79, "principal_refractive_indices": [1.776, 1.787, 1.805], "birefringence": 0.029, "reflectance_below_the_gap": 0.08, "electronic_polarisability_Å3_per_formula_unit": 11.4, "electronic_permittivity_tensor": [[3.26, 0, 0], [0, 3.19, 0], [0, 0, 3.15]], "born_charges_e": [{"site": "Sr", "mean": 2.52, "tensor": [[2.51, -0.02, 0.05], [0.02, 2.44, 0.03], [0.01, -0.04, 2.61]]}, {"site": "Al1", "mean": 2.64, "tensor": [[2.45, -0.07, 0.05], [-0.02, 2.79, -0.19], [-0.08, -0.18, 2.68]]}, {"site": "Al2", "mean": 2.53, "tensor": [[2.69, 0.04, -0.2], [-0.03, 2.54, 0], [-0.13, -0.08, 2.35]]}, {"site": "Si", "mean": 3.03, "tensor": [[3.33, 0.15, -0.05], [-0.11, 3.07, 0.06], [0.07, 0.03, 2.69]]}, {"site": "O1", "mean": -2.03, "tensor": [[-1.78, -0.07, 0.02], [-0.05, -2.33, -0.57], [0.08, -0.52, -1.98]]}, {"site": "O2", "mean": -2.02, "tensor": [[-1.61, 0.17, -0.13], [0.19, -1.73, 0.5], [-0.15, 0.58, -2.72]]}, {"site": "O3", "mean": -2.01, "tensor": [[-2.2, 0.2, -0.04], [0.2, -1.9, 0.16], [-0.08, 0.13, -1.93]]}, {"site": "N1", "mean": -2.31, "tensor": [[-2.49, -0.17, -0.09], [-0.26, -2.56, 0.3], [-0.09, 0.3, -1.89]]}, {"site": "N2", "mean": -2.34, "tensor": [[-2.88, 0.11, -0.43], [0.1, -2.32, 0.26], [-0.47, 0.27, -1.82]]}]}, "structure": {"cell": {"a": 4.934, "b": 8.066, "c": 11.311}, "sites": [["Sr", "4a", 0.0155, 0.0429, 0.164], ["Al", "4a", 0.0032, 0.1632, 0.8382], ["Al", "4a", 0.0143, 0.4715, 0.0427], ["Si", "4a", 0.0031, 0.2979, 0.5747], ["O", "4a", 0.0452, 0.3466, 0.9169], ["O", "4a", 0.1276, 0.2084, 0.6955], ["O", "4a", 0.1517, 0.3689, 0.1679], ["N", "4a", 0.169, 0.9804, 0.9044], ["N", "4a", 0.21, 0.6565, 0.9922]], "relaxed_in": "r²SCAN", "starting_structure": "a calculated one from the Materials Project"}, "ground_state": {"method": "r²SCAN", "program": "dft", "energy_above_hull_meV_per_atom": 3, "magnetic_order": "none"}, "notes_on_the_results": {"notes": ["The field's k-mesh was a little too coarse. So HSE06's response is corrected by two thirds of the change that r²SCAN shows from that mesh to a converged one, since HSE06's electronic permittivity changed by about that share in our tests. Uncorrected, the mean electronic permittivity is 3.19."]}, "run_times": {"this_property": ["HSE06 single point (36 atoms, 8 k-points): 37 s on 16 vCPUs (AMD EPYC).", "HSE06 DFPT permittivity and Born charges with their ground state (36 atoms, 8 k-points): 15 min on 16 vCPUs (AMD EPYC).", "r²SCAN DFPT permittivity and Born charges with their ground state (36 atoms, 8 k-points): 83 s on 16 vCPUs (AMD EPYC).", "r²SCAN DFPT permittivity and Born charges with their ground state (36 atoms, 24 k-points, further k-points of its own for the field's response): 30 s on 16 vCPUs (AMD EPYC).", "Together these used 4.7 vCPU-hours."]}}